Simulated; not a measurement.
{"formula": "Sr5Cu2Zn5", "space_group": "C2/m", "property": "electric field gradients and quadrupole couplings", "method": {"name": "r²SCAN", "program": "dft", "known_error": "In our tests on 74 crystals, 83 quadrupole couplings of various elements lay typically 10% from the measured ones, and within 25% four times in five, though small ones can be far off."}, "notes": ["The gradients are for atoms at rest. Vzz is the tensor's principal value of largest size. A coupling is the size of eQVzz/h, for the isotope's tabulated quadrupole moment Q (Stone, IAEA, INDC(NDS)-0833, 2021). A site's number counts its element's sites in the structure's order."], "caution": "Some of these results are doubtful; see the notes after them.", "structure": {"cell": {"a": 16.534, "b": 4.267, "c": 12.062, "beta": 129.43}, "sites": [["Sr", "2a", 0, 0, 0], ["Sr", "4i", 0.3067, 0, 0.4173], ["Sr", "4i", 0.3796, 0, 0.1824], ["Cu", "4i", 0.3899, 0, 0.7387], ["Zn", "2c", 0, 0, 0.5], ["Zn", "4i", 0.0694, 0, 0.3244], ["Zn", "4i", 0.2967, 0, 0.8427]], "relaxed_in": "r²SCAN", "starting_structure": "a calculated one from the Alexandria database"}, "values": {"sites": {"Sr1": {"Vzz_1e21_V_per_m2": -2.93, "asymmetry": 0.77, "isotope": "87Sr", "quadrupole_coupling_size_MHz": 21.6, "highest_NQR_line_MHz": 3.43}, "Sr2": {"Vzz_1e21_V_per_m2": 4.49, "asymmetry": 0.49, "isotope": "87Sr", "quadrupole_coupling_size_MHz": 33.1, "highest_NQR_line_MHz": 5.41}, "Sr3": {"Vzz_1e21_V_per_m2": -3.59, "asymmetry": 0.76, "isotope": "87Sr", "quadrupole_coupling_size_MHz": 26.4, "highest_NQR_line_MHz": 4.19}, "Cu": {"Vzz_1e21_V_per_m2": 3.58, "asymmetry": 0.12, "Vzz_axis": "at 86° to its shortest bond (to Zn)", "isotope": "63Cu", "quadrupole_coupling_size_MHz": 19.1, "highest_NQR_line_MHz": 9.55}, "Zn1": {"Vzz_1e21_V_per_m2": -2.64, "asymmetry": 0.6, "isotope": "67Zn", "quadrupole_coupling_size_MHz": 7.78, "highest_NQR_line_MHz": 2.2}, "Zn2": {"Vzz_1e21_V_per_m2": 5.07, "asymmetry": 0.39, "isotope": "67Zn", "quadrupole_coupling_size_MHz": 15.0, "highest_NQR_line_MHz": 4.36}, "Zn3": {"Vzz_1e21_V_per_m2": -4.73, "asymmetry": 0.2, "isotope": "67Zn", "quadrupole_coupling_size_MHz": 14.0, "highest_NQR_line_MHz": 4.15}}}, "ground_state": {"method": "r²SCAN", "program": "dft", "energy_above_hull_meV_per_atom": 58, "magnetic_order": "none"}, "notes_on_the_results": {"notes": ["At Cu, a coarser mesh of k-points changes the gradient by 7%.", "By Löwdin's projections, Cu's d orbitals hold 9.80 electrons, and dxy + dx²−y² − (dxz + dyz)/2 − dz² is −0.01, with z along the axis of Vzz. These counts move charge from anions to cations, so they compare only between sites with like neighbours, and to about 0.03 electron. A positive imbalance makes Vzz more positive, but uneven p orbitals, which aren't counted, often outweigh it.", "At Sr1, Sr2, Sr3, Zn1, Zn2 and Zn3, a coarser mesh of k-points may change the gradient by up to a quarter, or by 0.04 × 10²¹ V/m² where it is small."]}, "run_times": {"this_property": ["r²SCAN single point with electric field gradients, 2 runs (12 atoms): 21 s (300 k-points) and 37 s (648 k-points) on 16 vCPUs (AMD EPYC).", "r²SCAN single point (12 atoms, 300 k-points): 25 s on 16 vCPUs (AMD EPYC).", "Together these used 22 vCPU-minutes."]}}